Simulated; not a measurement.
{"material": "Ir(001) on PtSi(111) (MnP structure)", "family": "metal films on ceramics with which they would react", "design": {"metal": "Ir(001)", "substrate": "PtSi(111)"}, "interface": "Ir(001) on PtSi(111) (MnP structure)", "metal_structure": "fcc", "model": "A clean film on a clean face, at 0 K. It is strained to a common cell with at least six of its atoms to a layer, and never to a smaller one or a multiple of that, even where the two lattices match, so it usually meets the face at many different sites. The work of adhesion is the work to part them, or twice the metal's surface energy if that is less. The contact angle follows from it by the Young–Dupré equation.", "method": "r²SCAN+rVV10 with PAW at 450 eV, in the DFT code. The learned potential PET-MAD searched for the face's reconstruction and the film's placing, and DFT relaxed the lowest that it found, with the ceramic's lower half held and the film's outer layers rigid. There is no dipole correction. Each material's crystal and surface energy, and an insulator's band edges, were calculated once beforehand, and aren't among this design's timed runs.", "check_against_measurements": {"summary": "This method failed its check. On 45 pairs that would react, changes in the work of adhesion were 1.3 J/m² from those of liquid drops, mostly read at second hand, where 0.45 was allowed and predicting none gives 0.94. Under half of the large changes had the right sign. The drops' works were divided by 0.78, for temperature. A real drop lies on the products of its reaction, while this film lies on the unreacted crystal. The angle was not scored, and the height and any barrier are unchecked.", "properties": {}}, "work_of_adhesion_J_per_m2": 4.24, "work_to_part_J_per_m2": 4.24, "work_to_part_before_sides_relax_J_per_m2": 4.96, "work_to_part_by_PET_MAD_J_per_m2": 3.27, "given_back_as_sides_relax_J_per_m2": {"film": 0.23, "ceramic": 0.49}, "contact_angle_degrees": 79, "metal_surface_energy_J_per_m2": 3.55, "ceramic_surface_energy_mean_of_both_faces_J_per_m2": 1.62, "first_layer_above_highest_ceramic_atom_angstrom": 1.87, "first_layer_to_nearest_ceramic_atom": {"Ir–Pt": {"least_angstrom": 2.53, "mean_angstrom": 2.81, "film_atoms": 12, "film_atoms_near_the_least": 11, "near_means_within_angstrom": 0.35}, "Ir–Si": {"least_angstrom": 2.31, "mean_angstrom": 2.54, "film_atoms": 12, "film_atoms_near_the_least": 9, "near_means_within_angstrom": 0.35}}, "in_the_top_angstrom_of_a_cell_of_the_bare_face": "3 Pt and 3 Si", "area_angstrom2": 88.7, "film_principal_strains": [0.0247, -0.0186], "angle_as_laid_between_film_shortest_in_plane_bond_and_face_shortest_repeat_degrees": 37.8, "k_mesh": [3, 3, 1], "crystals": ["PtSi is indexed in Pnma, with a = 5.602 Å, b = 3.598 Å, c = 5.934 Å, as DFT relaxed it. It started from the Crystallography Open Database's entry 2106969, which PET-MAD relaxed first."], "structure_relaxed_by_PET_MAD": {"cell_angstrom": [[4.714, 6.662, 0.0], [-8.603, 6.662, 0.0], [0.0, 0.0, 28.143]], "elements": ["Pt", "Pt", "Si", "Si", "Pt", "Pt", "Si", "Si", "Si", "Si", "Pt", "Pt", "Si", "Si", "Pt", "Pt", "Pt", "Pt", "Si", "Si", "Pt", "Pt", "Si", "Si", "Si", "Si", "Pt", "Pt", "Si", "Si", "Pt", "Pt", "Pt", "Pt", "Si", "Si", "Pt", "Pt", "Si", "Si", "Si", "Si", "Pt", "Pt", "Si", "Si", "Pt", "Pt", "Pt", "Pt", "Si", "Si", "Pt", "Pt", "Si", "Si", "Si", "Si", "Pt", "Pt", "Si", "Si", "Pt", "Pt", "Ir", "Ir", "Ir", "Ir", "Ir", "Ir", "Ir", "Ir", "Ir", "Ir", "Ir", "Ir", "Ir", "Ir", "Ir", "Ir", "Ir", "Ir", "Ir", "Ir", "Ir", "Ir", "Ir", "Ir", "Ir", "Ir", "Ir", "Ir", "Ir", "Ir", "Ir", "Ir", "Ir", "Ir", "Ir", "Ir", "Ir", "Ir", "Ir", "Ir", "Ir", "Ir", "Ir", "Ir", "Ir", "Ir", "Ir", "Ir"], "positions_angstrom": [[-0.291, 6.49, 5.5], [-6.949, 6.49, 5.5], [4.056, 5.944, 5.728], [-2.602, 5.944, 5.728], [-4.398, 7.597, 6.179], [2.261, 7.597, 6.179], [-2.742, 9.343, 6.113], [-0.798, 2.681, 6.113], [-7.005, 8.749, 5.836], [-0.347, 8.749, 5.836], [-5.365, 10.369, 6.345], [-3.42, 3.707, 6.345], [1.461, 5.281, 6.524], [-5.198, 5.281, 6.524], [-1.035, 4.694, 7.447], [-2.98, 11.356, 7.447], [-0.052, 0.835, 7.76], [-1.996, 7.497, 7.76], [-4.476, 7.166, 8.471], [2.183, 7.166, 8.471], [-6.3, 8.762, 8.751], [0.358, 8.762, 8.751], [-4.817, 10.656, 8.802], [-2.872, 3.994, 8.802], [-0.197, 2.941, 8.902], [-2.142, 9.603, 8.902], [1.311, 4.856, 9.015], [-5.347, 4.856, 9.015], [-0.482, 6.468, 9.291], [-7.14, 6.468, 9.291], [3.64, 6.087, 10.049], [-3.018, 6.087, 10.049], [-4.007, 8.816, 10.472], [-2.031, 2.13, 10.413], [-6.395, 8.408, 11.268], [0.255, 8.411, 11.189], [0.357, 3.37, 11.292], [-1.539, 10.038, 11.32], [1.847, 5.287, 11.61], [-4.76, 5.309, 11.551], [-4.171, 10.915, 11.662], [-2.06, 4.267, 11.553], [-0.635, 6.157, 11.626], [-7.292, 6.101, 11.639], [-2.496, 7.742, 12.014], [-0.44, 1.122, 11.937], [-5.081, 7.128, 13.019], [1.499, 7.229, 12.986], [-6.071, 10.176, 13.159], [-3.828, 3.537, 12.883], [0.35, 3.382, 14.54], [-1.814, 9.774, 13.71], [-3.609, 11.309, 14.038], [-1.521, 4.812, 14.027], [-6.393, 5.778, 14.776], [-0.037, 6.49, 14.774], [2.627, 5.546, 14.588], [-3.798, 5.472, 14.726], [-2.646, 7.611, 14.392], [-0.764, 0.863, 14.205], [-4.499, 9.092, 14.974], [-2.344, 2.554, 14.689], [-6.885, 8.148, 14.942], [-0.085, 8.884, 14.988], [-3.003, 16.675, 16.867], [-0.758, 15.032, 17.062], [1.314, 13.328, 16.91], [-5.165, 18.292, 16.863], [-4.584, 14.454, 16.921], [-2.414, 12.845, 16.961], [-0.338, 11.209, 16.453], [-6.749, 16.105, 16.946], [-1.439, 18.879, 16.893], [0.759, 17.237, 16.833], [2.857, 15.541, 16.945], [-3.586, 20.49, 16.992], [-3.298, 18.572, 18.788], [-1.116, 16.964, 18.812], [1.054, 15.305, 18.844], [3.153, 13.6, 18.821], [-4.875, 16.392, 18.787], [-2.73, 14.749, 18.832], [-0.545, 13.056, 18.809], [1.557, 11.388, 18.769], [-6.428, 14.168, 18.806], [-4.291, 12.518, 18.789], [-2.106, 10.854, 18.764], [-0.005, 9.188, 18.811], [-2.999, 16.674, 20.726], [-0.848, 15.009, 20.726], [1.302, 13.344, 20.726], [-5.15, 18.34, 20.726], [-4.57, 14.454, 20.726], [-2.42, 12.788, 20.726], [-0.269, 11.123, 20.726], [-6.721, 16.119, 20.726], [-1.428, 18.895, 20.726], [0.723, 17.23, 20.726], [2.874, 15.564, 20.726], [-3.579, 20.561, 20.726], [-3.289, 18.618, 22.644], [-1.138, 16.952, 22.644], [1.012, 15.287, 22.644], [3.163, 13.621, 22.644], [-4.86, 16.397, 22.644], [-2.709, 14.731, 22.644], [-0.559, 13.066, 22.644], [1.592, 11.4, 22.644], [-6.431, 14.176, 22.644], [-4.281, 12.511, 22.644], [-2.13, 10.845, 22.644], [0.021, 9.18, 22.644]]}, "structure_relaxed_by_DFT": {"cell_angstrom": [[4.714, 6.662, 0.0], [-8.603, 6.662, 0.0], [0.0, 0.0, 28.143]], "elements": ["Pt", "Pt", "Si", "Si", "Pt", "Pt", "Si", "Si", "Si", "Si", "Pt", "Pt", "Si", "Si", "Pt", "Pt", "Pt", "Pt", "Si", "Si", "Pt", "Pt", "Si", "Si", "Si", "Si", "Pt", "Pt", "Si", "Si", "Pt", "Pt", "Pt", "Pt", "Si", "Si", "Pt", "Pt", "Si", "Si", "Si", "Si", "Pt", "Pt", "Si", "Si", "Pt", "Pt", "Pt", "Pt", "Si", "Si", "Pt", "Pt", "Si", "Si", "Si", "Si", "Pt", "Pt", "Si", "Si", "Pt", "Pt", "Ir", "Ir", "Ir", "Ir", "Ir", "Ir", "Ir", "Ir", "Ir", "Ir", "Ir", "Ir", "Ir", "Ir", "Ir", "Ir", "Ir", "Ir", "Ir", "Ir", "Ir", "Ir", "Ir", "Ir", "Ir", "Ir", "Ir", "Ir", "Ir", "Ir", "Ir", "Ir", "Ir", "Ir", "Ir", "Ir", "Ir", "Ir", "Ir", "Ir", "Ir", "Ir", "Ir", "Ir", "Ir", "Ir", "Ir", "Ir"], "positions_angstrom": [[-0.291, 6.49, 5.5], [-6.949, 6.49, 5.5], [4.056, 5.944, 5.728], [-2.602, 5.944, 5.728], [-4.398, 7.597, 6.179], [2.261, 7.597, 6.179], [-2.742, 9.343, 6.113], [-0.798, 2.681, 6.113], [-7.005, 8.749, 5.836], [-0.347, 8.749, 5.836], [-5.365, 10.369, 6.345], [-3.42, 3.707, 6.345], [1.461, 5.281, 6.524], [-5.198, 5.281, 6.524], [-1.035, 4.694, 7.447], [-2.98, 11.356, 7.447], [-0.052, 0.835, 7.76], [-1.996, 7.497, 7.76], [-4.476, 7.166, 8.471], [2.183, 7.166, 8.471], [-6.3, 8.762, 8.751], [0.358, 8.762, 8.751], [-4.817, 10.656, 8.802], [-2.872, 3.994, 8.802], [-0.197, 2.941, 8.902], [-2.142, 9.603, 8.902], [1.311, 4.856, 9.015], [-5.347, 4.856, 9.015], [-0.482, 6.468, 9.291], [-7.14, 6.468, 9.291], [3.64, 6.087, 10.049], [-3.018, 6.087, 10.049], [-4.0, 8.817, 10.451], [-2.012, 2.142, 10.376], [-6.422, 8.405, 11.222], [0.258, 8.415, 11.171], [0.34, 3.395, 11.322], [-1.556, 10.043, 11.302], [1.851, 5.291, 11.615], [-4.772, 5.306, 11.534], [-4.166, 10.917, 11.637], [-2.075, 4.267, 11.527], [-0.635, 6.158, 11.604], [-7.297, 6.092, 11.604], [-2.49, 7.739, 11.966], [-0.447, 1.105, 11.876], [-5.092, 7.181, 12.928], [1.472, 7.221, 12.994], [-6.001, 10.099, 13.079], [-3.845, 3.52, 12.826], [0.309, 3.283, 14.434], [-1.829, 9.767, 13.682], [-3.58, 11.352, 13.998], [-1.508, 4.771, 13.971], [-6.322, 5.757, 14.708], [-0.11, 6.491, 14.714], [2.676, 5.502, 14.483], [-3.736, 5.436, 14.71], [-2.648, 7.576, 14.315], [-0.755, 0.838, 14.122], [-4.468, 9.074, 14.886], [-2.356, 2.486, 14.599], [-6.899, 8.117, 14.887], [-0.098, 8.868, 14.929], [-2.996, 16.682, 16.764], [-0.753, 15.042, 16.956], [1.315, 13.363, 16.837], [-5.156, 18.324, 16.787], [-4.569, 14.469, 16.824], [-2.405, 12.836, 16.858], [-0.288, 11.19, 16.427], [-6.729, 16.119, 16.846], [-1.437, 18.885, 16.784], [0.745, 17.247, 16.747], [2.856, 15.578, 16.859], [-3.573, 20.503, 16.908], [-3.288, 18.575, 18.671], [-1.105, 16.982, 18.692], [1.061, 15.326, 18.724], [3.166, 13.606, 18.705], [-4.86, 16.408, 18.663], [-2.724, 14.754, 18.712], [-0.546, 13.076, 18.701], [1.574, 11.411, 18.661], [-6.409, 14.181, 18.688], [-4.289, 12.533, 18.673], [-2.109, 10.864, 18.665], [0.008, 9.211, 18.688], [-2.992, 16.687, 20.607], [-0.842, 15.022, 20.607], [1.309, 13.356, 20.607], [-5.143, 18.353, 20.607], [-4.564, 14.467, 20.607], [-2.413, 12.801, 20.607], [-0.262, 11.136, 20.607], [-6.714, 16.132, 20.607], [-1.421, 18.908, 20.607], [0.729, 17.242, 20.607], [2.88, 15.577, 20.607], [-3.572, 20.573, 20.607], [-3.282, 18.63, 22.524], [-1.132, 16.965, 22.524], [1.019, 15.299, 22.524], [3.17, 13.634, 22.524], [-4.854, 16.41, 22.524], [-2.703, 14.744, 22.524], [-0.552, 13.079, 22.524], [1.599, 11.413, 22.524], [-6.425, 14.189, 22.524], [-4.274, 12.524, 22.524], [-2.123, 10.858, 22.524], [0.028, 9.193, 22.524]]}, "notes_on_the_results": {"warnings": ["The ceramic itself would cleave for less than the work of adhesion, at 3.25 J/m².", "By PET-MAD's energies of known phases, these two would react, by 0.19 eV an atom. This is their contact before any new phase has grown."]}, "run_times": ["search of a film's placings with PET-MAD (112 atoms): 123 s on 16 vCPUs (AMD EPYC).", "r²SCAN+rVV10 relaxation of a slab, 5 runs (48 to 112 atoms): 59 to 534 s each on 16 vCPUs (AMD EPYC)."]}